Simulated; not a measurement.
{"formula": "La3Pd4Al4", "space_group": "I-43m", "property": "plasma frequency and Fermi velocity", "method": {"name": "r²SCAN", "program": "The DFT code and BoltzTraP2 26.3.1", "known_error": "In our tests on 28 metals, its plasma frequencies missed the measured ones by 13% in the median and were mostly too high, most of all in the magnets Fe and FeSn, at 1.7 and 2.6 times the measured."}, "notes": ["BoltzTraP2 interpolated the bands from 560 irreducible k-points. The sums over the Fermi surface are at 300 K, without spin–orbit coupling. The plasma frequency is Drude's, unscreened. All electrons are taken to have one mean free path λ, which isn't calculated. Correlations that make electrons heavier are left out."], "caution": "The crystal's structure or ground state is in some doubt; see the notes after the results.", "values": {"plasma_frequency_eV": 2.56, "rms_fermi_velocity_1e5_m_per_s": 2.1, "resistivity_times_mean_free_path_1e-16_ohm_m2": 18.4}, "structure": {"cell": {"a": 7.822}, "sites": [["La", "6b", 0, 0.5, 0.5], ["Pd", "8c", 0.1905, 0.1905, 0.1905], ["Al", "8c", 0.3721, 0.3721, 0.3721]], "relaxed_in": "r²SCAN", "starting_structure": "a calculated one from the Alexandria database"}, "ground_state": {"method": "r²SCAN", "program": "dft", "energy_above_hull_meV_per_atom": 89, "magnetic_order": "none"}, "notes_on_the_results": {"notes": ["On their own k-mesh, these sums have 1.25 states per eV and atom at the Fermi level.", "The remaining notes are on the crystal's structure and ground state.", "The crystal lies 89 meV per atom above another structure of this formula, one from Alexandria in space group Immm."]}, "run_times": {"this_property": ["r²SCAN single point with band energies, 2 runs (11 atoms, 6×6×6 k-mesh): 9 s (bands at 20 k-points) and 13 s (bands at 47 k-points) on 4 vCPUs (AMD EPYC).", "r²SCAN single point with band energies, 7 runs (11 atoms, 6×6×6 k-mesh): from 10 s (bands at 220 k-points) to 37 s (bands at 320 k-points) on 16 vCPUs, summing to 2.2 min.", "BoltzTraP2, band interpolation and Boltzmann transport, 5 runs (11 atoms, 5 bands): from 3 s (104 irreducible k-points) to 8 s (560 irreducible k-points) on 4 vCPUs (AMD EPYC), summing to 24 s.", "Together these used 39 vCPU-minutes."]}}